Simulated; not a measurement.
{"formula": "InCr3Se3", "space_group": "P6_3/m", "property": "magnetic ordering temperature, exchange couplings and magnons", "method": {"name": "r²SCAN linear response, with a classical Monte Carlo", "program": "The DFT code and UppASD 6.0.2"}, "notes": ["These values belong to the calculated collinear order, which may well not be the real one, and another order would have others.", "The spins are turned slightly, with all the electrons free to relax, and the energy is mapped on E = −Σ J e·e over pairs of unit vectors, so a positive J favours parallel spins.", "The model leaves out anisotropy, which can hold a collinear order against a small gain.", "The Curie–Weiss temperature is much rougher than an ordering temperature, and can have the wrong sign where couplings compete.", "A coupling's neighbours are the number of such pairs that an atom of its first site has, on average.", "With the same couplings, quantum spins S would have mean-field and Curie–Weiss temperatures (S + 1)/S times as large as these classical ones.", "The remaining notes are on the crystal's structure and ground state.", "A non-collinear magnetic order, of which none was calculated, may be lower.", "r²SCAN can choose the wrong magnetic order, or give one to a crystal that really has none.", "r²SCAN puts the magnetic metals Cr, Fe and Co too low in energy beside many of their compounds, so this crystal's energy above the hull may be too high."], "caution": "Some of these results are doubtful; see the notes after them.", "structure": {"cell": {"a": 8.878, "c": 4.563}, "sites": [["In", "2c", "1/3", "2/3", 0.25], ["Cr", "6h", 0.0441, 0.2159, 0.25], ["Se", "6h", 0.3584, 0.2855, 0.25]], "relaxed_in": "r²SCAN", "starting_structure": "a guess, made by putting other elements into another crystal's structure, and relaxing or resizing it with learned potentials"}, "values": {"neel_temperature_K": null, "mean_field_temperature_K": 838, "curie_weiss_temperature_K": -1280, "model_keeps_the_order": false, "magnon_bandwidth_meV": null, "mean_spins_with_what_they_induce_μB": {"Cr": 3.52}, "chief_couplings": [{"pair": "Cr–Cr", "distance_Å": 2.88, "neighbours": 4, "spins": "opposed", "J_meV": -66.0}, {"pair": "Cr–Cr", "distance_Å": 3.04, "neighbours": 2, "spins": "parallel", "J_meV": -45.3}, {"pair": "Cr–Cr", "distance_Å": 4.18, "neighbours": 2, "spins": "opposed", "J_meV": -4.9}, {"pair": "Cr–Cr", "distance_Å": 4.56, "neighbours": 2, "spins": "parallel", "J_meV": 16.1}, {"pair": "Cr–Cr", "distance_Å": 5.93, "neighbours": 2, "spins": "33% opposed", "J_meV": -2.0}]}, "ground_state": {"method": "r²SCAN", "program": "dft", "energy_above_hull_meV_per_atom": 90, "magnetic_order": "antiferromagnetic"}, "notes_on_the_results": {"notes": ["In this calculation it is an insulator.", "All of one atom's couplings add up to: Cr +216 meV. In such a sum each counts as positive where it favours this order. The model fades them out between 7 and 14 Å, and each sum is of the faded ones, though the chief couplings are given whole. In the model, parallel spins lie 274 meV per spin above this order, with the structure held.", "Cooled in UppASD, the model ends in a spiral or canted state, 0.29 meV per spin below this order. That gain is 0.3% of the cooled state's energy. In that state the Cr–Cr pairs at 5.93 Å that are parallel in this order have a mean cosine of −0.44, and the Cr–Cr pairs at 6.08 Å that are opposed in this order have a mean cosine of +0.32.", "In a classical Monte Carlo (UppASD) the cooled state orders at 113 K, against 838 K in mean field. Since that state isn't the collinear order that was calculated, only the mean-field figure, which is nearly the same for both, is given as a value. Its couplings of over a twentieth of the strongest join the spins only into chains. The Monte Carlo's figure then rests on what little holds the order together, and on the shape of the sample that was simulated, so it isn't given as a value. Whether and where the real crystal orders would also depend on quantum fluctuations and on the anisotropy, which is left out.", "The response is on a k-mesh of 48 points, with a smearing of 0.05 eV.", "For Cr, Mn, Fe and Ni, r²SCAN's couplings are usually too strong (judging by Alaei et al., arXiv:2504.15764). Classical spins order too low, which partly hides that in the temperature.", "The remaining notes are on the crystal's structure and ground state.", "The crystal's relaxation moved far from the starting structure.", "In its magnetic order, a distortion strains the crystal by up to 0.2%, which is averaged out in the structure that is given.", "Without a U, the gap in r²SCAN of a compound with moments on an open d shell can be several times too narrow."]}, "run_times": {"this_property": ["r²SCAN single point (28 atoms, 30 k-points, spin-polarised, light settings): 15 s on 16 vCPUs (AMD EPYC).", "r²SCAN single point with exchange couplings (28 atoms, 48 k-points, spin-polarised): 19 min on 16 vCPUs (Intel Xeon).", "UppASD, classical Heisenberg Monte Carlo temperature scan with the model's ground state (12 spins and 1,296 couplings per cell, supercells of some thousands of spins): 17 min on 2 vCPUs (AMD EPYC).", "Together these used 5.6 vCPU-hours."]}}